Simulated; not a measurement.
{"formula": "ScRu6As4", "space_group": "P-6m2", "property": "optical response and colour of a metal", "method": {"name": "r²SCAN", "program": "dft", "known_error": "In our tests on 21 metals, its reflectance near 633 nm missed the measured one by 4 percentage points in the median, but by 19 to 28 in copper, TiN and AuAl₂, and in an earlier test by 38 in VN."}, "notes": ["The spectrum is that of independent particles, without local fields or spin–orbit coupling. The free electrons' damping isn't calculated, but taken as 0.1 eV. The transitions between bands are smeared by 0.1 eV, and their lifetimes, which would smooth peaks and dips, are left out.", "A reflectance is a flat surface's at normal incidence, and the colour is that of its mirror reflection in daylight. They and ε are means over polarisations. The film is free-standing and has that mean ε, and the sunlight is AM1.5G. The sphere is far smaller than the wavelength, and a value for a range is a mean over photon energy.", "The lowest plasmon is taken as the first energy at which ε₁ rises through zero with an ε₂ under 2, or under 5 if that zero is sharp. The strongest peak of energy loss can lie far higher. Over 8 eV ε₁ often grazes zero, so the plasmon can be many eV wide, and another zero could have counted. Its energy hasn't been tested against measurement."], "values": {"unscreened_plasma_energy_of_free_electrons_eV": 2.78, "least_unscreened_plasma_energy_over_polarisations_eV": 1.94, "polarisation_of_plasmon_and_onset": "along c", "lowest_plasmon_eV": 22.52, "interband_onset_eV": null, "reflectance_percent": {"450 nm": 51, "550 nm": 55, "633 nm": 54, "650 nm": 55}, "permittivity_at_633_nm": {"ε1": 5.3, "ε2": 25}, "interband_ε2": {"0.5 eV": 31, "0.75 eV": 46, "1 eV": 37, "1.25 eV": 33, "1.5 eV": 31, "2 eV": 25, "3 eV": 15, "5 eV": 10}, "colour_CIELAB": {"L*": 79, "a*": -2, "b*": 4, "C*": 4}, "sunlight_absorbed_by_an_opaque_piece_percent": 44, "daylight_through_a_10_nm_film_percent": 18, "width_of_hyperbolic_range_eV": 0.07, "absorption_of_a_small_sphere_in_water_um2_per_um3": {"400 to 700 nm": 12, "700 to 1350 nm": 4.0}, "mean_interband_ε2_from_800_to_2500_nm": 36}, "structure": {"cell": {"a": 7.126, "c": 3.759}, "sites": [["Sc", "1a", 0, 0, 0], ["Ru", "3j", 0.5365, 0.4635, 0], ["Ru", "3k", 0.1982, 0.8018, 0.5], ["As", "1c", "1/3", "2/3", 0], ["As", "3k", 0.8137, 0.1863, 0.5]], "relaxed_in": "r²SCAN", "starting_structure": "a guess, made by putting other elements into another crystal's structure, and relaxing or resizing it with learned potentials"}, "ground_state": {"method": "r²SCAN", "program": "dft", "energy_above_hull_meV_per_atom": 49, "magnetic_order": "none"}, "notes_on_the_results": {"notes": ["The free electrons' plasma energy is 2.78 eV (1.9 across c and 4.0 along c). The plasmon is given for light polarised along c, where the crystal conducts best. That polarisation's ε₁ first rises through zero at 0.68 eV, but with an ε₂ of 30 that is too damped to count as a plasmon. The lowest zero that is sharp, or has little loss, is the plasmon at 22.52 eV.", "Up to 8 eV, the mean ε₂ of the transitions between bands has a local peak of 45 at 0.8 eV. For light polarised along c, the ε₂ of the transitions between bands is already over 1 at 0.3 eV, the lowest energy that is looked at, so no onset is given. A clear window, in which it stays under 1 just above the plasmon, is looked for only where the plasmon lies under 5 eV.", "At 633 nm, depending on the polarisation, it reflects 56% across c and 51% along c, a contrast of 6 points by the unrounded values.", "The absorption of a small sphere of it in water has no strong, clear peak between 0.5 and 5 eV, but rises to 49 μm² per μm³ by 5 eV. The sphere's plasmon needs ε₁ near −3.5 and a small ε₂.", "From 0.37 eV to 0.44 eV the crystal is hyperbolic: ε₁ is negative for one polarisation and positive for another, and in both larger in size than ε₂. The loss matters least at 0.41 eV, where ε is 40 + 35i across c and −59 + 52i along c. Its lower end is set by the positive ε₁, and just beyond it ε is 35 + 36i across c. Its upper end is set by the negative ε₁, and just beyond it ε is −45 + 45i along c."]}, "run_times": {"this_property": ["r²SCAN single point with independent-particle optics (11 atoms, 432 k-points, 171 bands, k·p interpolation between the k-points): 1.9 min on 4 vCPUs (AMD EPYC)."]}}